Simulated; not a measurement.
{"step": "Rh(EtCp)(cod)* → Rh(cyclo[CCH2CH2CHCHCH2CH2CH])(EtCp)* + H*", "abbreviations": {"EtCp": "ethylcyclopentadienyl, C7H9", "cod": "1,5-cyclooctadiene, C8H12"}, "face": "Rh(100)", "about": "Part of a network of reactions for the thermal atomic layer deposition of Rh on itself. The slab was cut from the crystal at rev-vdW-DF2's lattice (a = 3.811 Å), and is 7.6 Å thick, with its lowest 60% of atoms held. In rev-vdW-DF2 its surface energy is 14% above that of the lowest face that was tried, (111). In rev-vdW-DF2's tests of this slab with Cl, CO and an adatom, a finer k-mesh than the energies' moved an energy of adsorption by up to 0.01 eV (0.6%), a wider cell (where the site was the same) by 0.007 eV (0.4%), and more held layers by 0.02 eV (1.1%), where the percentages are of those energies' mean size.", "method": "Plane-wave PAW DFT in our DFT code. rev-vdW-DF2 made the structures and vibrations, from starts that learned potentials proposed, and r²SCAN+rVV10, optB88-vdW and RPBE are single points on those structures. optB88-vdW is close kin to rev-vdW-DF2, so their agreement shows little, and RPBE has no dispersion, so it binds large fragments too weakly. A star marks what is adsorbed. Each fragment is alone in its cell on a clean face, where a film that grows is crowded and rough. Energies are electronic, with no zero-point energy unless they say so. The slab is Rh125, with its lowest 75 atoms held, in a cell of 1.82 nm² by 30 Å, with a dipole correction. Its k-mesh is 2×2 shifted for structures and 3×3 shifted for energies, which are extrapolated from a Gaussian smearing of 0.2 eV. Each energy had a search for lower electronic states. rev-vdW-DF2's also tested for a magnet, and the other methods have spin only where it found one. Wavenumbers are with the slab held still, so by the reduced mass the stretch of a bond to one of its atoms is too low, by up to about half where that atom is much the lighter. Reactants and products are each at their lowest found, and apart, from runs that aren't among those timed here. For a metal complex that any cycle doses, a whole silane, H2, O2, O3 and N2O, that is only among the forms in which it lands from the gas. Free molecules and solids were relaxed in rev-vdW-DF2 too, in cells and meshes of their own, and each method has one cutoff for them and the slab. Atoms count as bonded within 1.22 times the sum of their covalent radii plus 0.1 Å, and hollows of different stacking aren't told apart.", "search": "The learned potential PET-MAD began 36 scans and 80 guesses with the bonds half made, and refined the lowest. Another learned potential climbed from 32 copies of the lowest tops. DFT tried 4 of the lowest paths, and a lower one may exist. Moves between sites and conformers are taken to be faster than the step. One calculator jumped between all these structures, which is the likely cause of any warning on its trajectory's energy.", "known_errors": ["Against 15 barriers of small molecules on Ru, Rh, Ir and NiAl, derived from measurements (three are those of functionals that match molecular beams, one of them RPBE), the mean absolute error was 0.41 eV (46% of the mean size) in rev-vdW-DF2, 0.50 (55%) in r²SCAN+rVV10, 0.35 (39%) in optB88-vdW and 0.16 (18%) in RPBE. On average rev-vdW-DF2 put the 7 from the gas 0.56 eV (77%) too low, the 5 splittings on the surface 0.29 eV (31%) too low and the 3 recombinations 0.28 eV (22%) too high. In rev-vdW-DF2, 29 differences between them of over 0.2 eV (0.87 on average) were 58% off, and 86% had the right sign. So rev-vdW-DF2 missed our pass mark (0.2 eV and 25%, with differences under 50% off and 85% right in sign). RPBE met it. Trends between faces are barely tested. No measured case had a halogen, a precursor or a large ligand, or was on Mo or a silicide.", "In all 26 whole reactions that were checked against tabulated enthalpies (of metal halides, carbonyls and RuO₄), all four methods put the way from the gaseous precursor to the film too far uphill, by a mean 1.6 to 1.9 eV a molecule (47% to 57% of the mean size). Their spread doesn't show this error, and how it's shared among the steps is unknown.", "A random 162 steps were searched again on PET-MAD alone, about three times as hard and from another seed. In rev-vdW-DF2 its top was over 0.1 eV lower (about 14% of a typical barrier) in 24, and that much higher in 11. Only 10 of the lower ones were converged saddles that lead to the products, and those were at most 0.5 eV lower.", "As a test of the program alone, VASP made r²SCAN+rVV10 single points on the same structures for 1099 steps of smaller fragments without spin. Its barriers differed from our DFT code's by a mean 0.004 eV (0.6% of their mean size), and by at most 0.03."], "outcome": "On the lowest proposed path DFT couldn't converge this step's saddle, so the barrier is only an estimate, which may be too high or too low. The top is no stationary point: DFT relaxed it with its reacting coordinates held where PET-MAD's path was highest, and with springs on any other bond within the adsorbate that was about to part. ", "reaction_energy_eV": {"rev-vdW-DF2": -2.15, "r²SCAN+rVV10": -2.52, "optB88-vdW": -2.0, "RPBE": -0.84, "range": "1.68 eV, 89% of their mean size (0.52 eV without RPBE)", "signs": "agree"}, "in_rev-vdW-DF2": {"apart": {"Rh(EtCp)(cod)*": "C to 1 Rh (×4)", "Rh(cyclo[CCH2CH2CHCHCH2CH2CH])(EtCp)*": "Rh to 4 Rh; C to 1 Rh (×7); H to 1 Rh", "H*": "H to 2 Rh"}, "at_the_top": {"bonds_to_the_slab_Å": {"C9–Rh(s)": [2.31], "C10–Rh(s)": [2.15], "C12–Rh(s)": [2.26], "C14–Rh(s)": [2.15], "C16–Rh(s)": [2.29]}, "own_bonds_Å": {"C2–C6": 1.52, "C6–C9": 1.51, "Rh1–C10": 2.42, "C9–C10": 1.48, "Rh1–C12": 2.15, "C10–C12": 1.49, "Rh1–C14": 2.48, "C12–C14": 1.48, "C9–C16": 1.45, "C14–C16": 1.47, "Rh1–C18": 2.12, "Rh1–C20": 2.14, "C18–C20": 1.42, "C20–C22": 1.52, "C22–C25": 1.54, "Rh1–C28": 2.1, "C25–C28": 1.51, "Rh1–C30": 2.11, "C28–C30": 1.43, "C30–C32": 1.52, "C18–C35": 1.52, "C32–C35": 1.54}, "bader_charge_e": 0.1, "bader_charges_e": {"Rh1": 0.46, "C2": 0.02, "C6": 0.05, "C9": -0.1, "C10": -0.14, "C12": -0.23, "C14": -0.13, "C16": -0.13, "C18": -0.08, "C20": -0.09, "C22": 0.05, "C25": 0.05, "C28": -0.06, "C30": -0.07, "C32": 0.05, "C35": 0.06}, "work_function_eV": {"clean": 5.37, "with_it": 3.99}, "d_band_centre_of_the_bonded_atoms_when_clean_eV": -1.69, "largest_move_of_a_slab_atom_Å": 0.19, "wavenumbers_cm-1": "22 27 33 48 62 64 76 86 128 142 161 166 177 204 225 249 262 282 314 324 368 386 405 427 454 474 491 525 539 558 578 671 676 694 720 740 759 766 780 799 807 820 834 846 856 865 878 904 911 935 958 961 972 980 984 992 1031 1046 1059 1071 1103 1141 1158 1161 1169 1199 1213 1218 1222 1225 1240 1255 1282 1287 1314 1315 1318 1348 1355 1357 1362 1394 1416 1425 1438 1439 1444 1445 1453 1467 2698 2813 2901 2902 2908 2922 2951 2957 2962 2966 2981 2987 2991 2992 2997 3001 3003 3013 3014 3019 3108", "structure_Å": "Rh1 0.00 0.00 4.16; C2 -2.39 -3.31 3.53; H3 -2.59 -2.60 4.36; H4 -3.20 -3.19 2.79; H5 -2.46 -4.33 3.93; C6 -1.02 -3.07 2.90; H7 -0.22 -3.22 3.65; H8 -0.83 -3.85 2.13; C9 -0.83 -1.70 2.28; C10 0.50 -1.10 2.06; H11 1.41 -1.56 2.47; C12 0.30 0.37 2.06; H13 1.11 1.14 2.10; C14 -1.15 0.66 2.06; H15 -1.55 1.59 2.49; C16 -1.81 -0.63 2.25; H17 -2.83 -0.72 2.63; C18 -0.89 0.04 6.09; H19 -1.94 -0.25 5.97; C20 0.06 -1.01 6.04; H21 -0.31 -2.02 5.87; C22 1.44 -0.92 6.70; H23 1.72 -1.91 7.09; H24 1.38 -0.25 7.57; C25 2.51 -0.43 5.71; H26 3.36 0.03 6.24; H27 2.93 -1.30 5.17; C28 1.97 0.52 4.67; H29 2.57 0.57 3.76; C30 1.10 1.62 4.94; H31 1.09 2.42 4.19; C32 0.67 2.03 6.34; H33 0.57 3.13 6.37; H34 1.47 1.77 7.05; C35 -0.67 1.38 6.74; H36 -1.49 2.04 6.43; H37 -0.74 1.30 7.84; Rh(s) -1.79 -1.62 0.18; Rh(s) 0.94 -1.60 0.02; Rh(s) 0.95 1.11 0.02; Rh(s) -1.76 1.10 0.04"}}, "notes": ["Rh(EtCp)(cod)* is taken as it lands from the gas, with no full bond from its Rh to the slab. A form with one may be much lower, and may be the one in which it lands on another face.", "Whatever has over nine atoms other than H is in a wider cell than the rest. Each energy is taken against its own cell's clean slab.", "Past the top further bonds part, to give RhH(cyclo[CCCH2CH2CHCHCH2CH2])* + (EtCp)* + H*, so the path doesn't end at the equation's products, and any backward rate follows only from detailed balance.", "In RPBE the reactant lies above the free molecule at this structure, so that method's rates here mean little."], "doubts": ["Some of these results are doubtful; see the notes after them."], "notes_on_the_results": {"doubts": ["Rh(cyclo[CCH2CH2CHCHCH2CH2CH])(EtCp)* has a ring that lies on the slab, and holds its Rh by only one carbon, so it's well on the way to splitting."]}, "run_times": ["a search for a fragment's poses with the learned potential PET-MAD (162 atoms): 2,110 s on 16 vCPUs (AMD EPYC).", "a search for a step's saddles with the learned potential PET-MAD (162 atoms): 10,521 s on 16 vCPUs (Intel Xeon).", "rev-vdW-DF2 search for a saddle and its ends in our DFT code, with the learned potential PET-MAD choosing the steps, 2 runs (162 atoms): 2,534 to 36,781 s each on 16 vCPUs (AMD EPYC, Intel Xeon).", "rev-vdW-DF2 relaxation of a slab in our DFT code (125 atoms): 209 s on 16 vCPUs (Intel Xeon).", "a run of our DFT code that needed more memory, 2 runs (125 to 162 atoms): 249 to 599 s each on 16 vCPUs (AMD EPYC, Intel Xeon).", "rev-vdW-DF2 single point on a slab in our DFT code, with a search for lower electronic states, 2 runs (125 to 162 atoms): 524 to 1,079 s each on 32 vCPUs (AMD EPYC, Intel Xeon).", "r²SCAN+rVV10 single point on a slab in our DFT code, with a search for lower electronic states, 2 runs (125 to 162 atoms): 852 to 1,080 s each on 16 vCPUs (Intel Xeon).", "optB88-vdW single point on a slab in our DFT code, with a search for lower electronic states, 2 runs (125 to 162 atoms): 173 to 676 s each on 16 vCPUs (AMD EPYC, Intel Xeon).", "RPBE single point on a slab in our DFT code, with a search for lower electronic states, 2 runs (125 to 162 atoms): 144 to 393 s each on 16 vCPUs (AMD EPYC, Intel Xeon).", "rev-vdW-DF2 single point on a slab in our DFT code, with a search for lower electronic states (125 atoms): 90 s on 16 vCPUs (AMD EPYC).", "searches for saddles and their ends with a learned potential, and not DFT (162 atoms): 41 s on one shared H100.", "rev-vdW-DF2 force constants of an adsorbate by finite differences in our DFT code, 7 runs (162 atoms): 2,051 to 7,412 s each on 16 vCPUs (Intel Xeon)."]}